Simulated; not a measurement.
{"formula": "Ge5Si11", "space_group": "Cm", "property": "point defect", "of": {"defect": "P on Ge's site", "site": ["Ge", "2a", 0.528, 0, 0.6073]}, "method": {"name": "r²SCAN supercell at one k-point, searched from several starting structures in PBEsol, corrected for its size, and set against HSE06's band edges", "program": "VASP 6.6.1, with our DFT code for the band edges and the permittivity, and pydefect 0.10.1 for the correction"}, "notes": ["Only the nearest neighbours are listed, so longer bonds may be left out."], "caution": "Some of these results are doubtful; see the notes after them.", "structure": {"cell": {"a": 27.809, "b": 3.895, "c": 13.492, "beta": 113.83}, "sites": [["Ge", "2a", 0, 0, 0], ["Ge", "2a", 0.028, 0, 0.3565], ["Ge", "2a", 0.1241, 0, 0.4375], ["Ge", "2a", 0.4036, 0, 0.1725], ["Ge", "2a", 0.528, 0, 0.6073], ["Ge", "2a", 0.6534, 0, 0.0443], ["Ge", "2a", 0.7478, 0, 0.6263], ["Ge", "2a", 0.7795, 0, 0.4808], ["Ge", "2a", 0.8702, 0, 0.0582], ["Ge", "2a", 0.9038, 0, 0.9169], ["Si", "2a", 0.0295, 0, 0.8557], ["Si", "2a", 0.1222, 0, 0.9321], ["Si", "2a", 0.1537, 0, 0.7935], ["Si", "2a", 0.1549, 0, 0.2944], ["Si", "2a", 0.2475, 0, 0.3697], ["Si", "2a", 0.2467, 0, 0.8731], ["Si", "2a", 0.279, 0, 0.2312], ["Si", "2a", 0.2797, 0, 0.7366], ["Si", "2a", 0.372, 0, 0.3137], ["Si", "2a", 0.3721, 0, 0.8071], ["Si", "2a", 0.4039, 0, 0.6694], ["Si", "2a", 0.497, 0, 0.7498], ["Si", "2a", 0.4976, 0, 0.2463], ["Si", "2a", 0.5304, 0, 0.1109], ["Si", "2a", 0.623, 0, 0.1881], ["Si", "2a", 0.6228, 0, 0.6863], ["Si", "2a", 0.6539, 0, 0.5482], ["Si", "2a", 0.7482, 0, 0.1236], ["Si", "2a", 0.7762, 0, 0.9805], ["Si", "2a", 0.8741, 0, 0.5619], ["Si", "2a", 0.9033, 0, 0.4206], ["Si", "2a", 0.9959, 0, 0.4966]], "relaxed_in": "r²SCAN", "starting_structure": "a calculated one from the Open Quantum Materials Database"}, "values": {"host_band_gap_eV": 1.05, "stable_charges": [1, 0], "transition_levels": [{"charges": "+1/0", "above_valence_band_eV": 1.02, "below_conduction_band_eV": 0.03, "kind": "shallow donor"}], "formation_energy_with_fermi_level_at_valence_band_top_eV": {"+1": -0.08, "0": 0.94}, "formation_energy_with_fermi_level_in_mid_gap_eV": 0.44, "growth_for_these_energies": {"favours_the_defect": "most", "chemical_potentials_from_elements_at_0_K_eV": {"P": -0.36, "Ge": 0.0}, "in_equilibrium_with": ["the phases into which the crystal would decompose, in its place", "elemental Ge", "elemental Si", "solid SiP from the Materials Project"]}}, "ground_state": {"method": "r²SCAN", "program": "our DFT code", "energy_above_hull_meV_per_atom": 7, "magnetic_order": "none"}, "notes_on_the_results": {"notes": ["Charges from +1 to −1 were calculated, in a supercell of 96 atoms whose images lie 11.7 Å apart. There, at one mean-value k-point, away from Γ, VASP relaxed twelve defect structures with PBEsol, and then, with r²SCAN, the best at each charge that the defect held. A relaxation stops, often at its first step in the second functional, once it is predicted to gain under 4 meV more in the first or 8 meV in the second, and that gain is counted. One that runs out of steps may have up to 50 meV left. The size correction (after Kumagai and Oba) uses a static permittivity of 12.6 to 12.7 by axis. Of three sites it is on the one that is lowest at a charge of +1, by 0.02 and 0.02 eV in PBEsol. Its other charges were started only there, and on another site its levels may differ. Of the ten sites that Ge has, only three were calculated.", "Aligned by the mean electrostatic potential, HSE06's valence-band top lies 0.22 eV below r²SCAN's, and its conduction-band bottom 0.11 eV above r²SCAN's, whose gap is 0.72 eV with the supercell's settings. Unless it is said below, a deep level stays put while those edges move, so its depth changes by that edge's shift.", "The level (+1/0) is shallow: no deeper state of its electron was found by a search that began in PBEsol, and a hydrogen-like model with a calculated band mass of 0.31 free-electron masses binds it by roughly 0.027 eV.", "At a charge of +1, it has 4 Si at 2.35 Å, where Ge had 4 Si at 2.40 Å.", "These energies put the crystal 7 meV per atom above its competing phases of other formulas, which is within the functional's error, so it is taken as level with them, which narrows the chemical potentials' range or fixes them.", "At a charge of −1 the extra electrons spread widely from each of the search's usual starting structures that settled in PBEsol, whose conduction band lies too low. So four distorted starting structures were relaxed again at a k-point where that band lies 0.18 eV higher. None gave a settled structure with those electrons localised in the gap. A DX centre isn't ruled out.", "With the Fermi level less than 0.08 eV above the valence-band top its energy is below zero, so it would form until it had pushed the Fermi level back.", "The remaining notes are on the crystal's structure and ground state.", "At its size, the gap in r²SCAN is typically 20 to 40% too narrow, by our tests, and can be under half the real one."], "on_the_method": {"known_error": "Twenty donors' levels were 0.15 eV from measured ones on average, but the seven deeper than 0.1 eV were 0.4 off and the worst 1.4; formation energies were 0.5 eV off for Schottky and Frenkel pairs, nearly all in halides, and a like calculation of neutral oxygen vacancies was 0.8 eV off."}}, "run_times": {"this_property": ["Our DFT code, r²SCAN single point (32 atoms, 20 k-points): 22 s on 4 vCPUs (AMD EPYC).", "Our DFT code, HSE06 single point with band energies (32 atoms, 20 k-points, bands at 3 k-points): 5.2 min on 32 vCPUs (AMD EPYC).", "Our DFT code, r²SCAN single point with band energies (32 atoms, 48 k-points, bands at 4 k-points): 17 s on 16 vCPUs (AMD EPYC).", "Our DFT code, r²SCAN DFPT Γ-point phonons, permittivity and Born charges with their ground state (32 atoms, 80 k-points, further k-points of its own for the field's response): 23 min on 16 vCPUs (AMD EPYC).", "pydefect, finite-size charge corrections, 11 runs: 2 to 4 s each on 4 vCPUs (AMD EPYC), summing to 32 s.", "Its runs, timed or not, include those on the perfect crystal, and any on an element, but not those behind its hull of competing phases."]}}